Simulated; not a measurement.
{"formula": "Ti6Pt5Cu", "space_group": "C2/m", "property": "electric field gradients and quadrupole couplings", "method": {"name": "r²SCAN", "program": "dft", "known_error": "These runs use the DFT code's usual PAW data, as the ground state did."}, "notes": ["The gradients are for atoms at rest. Vzz is the tensor's principal value of largest size. A coupling is the size of eQVzz/h, for the isotope's tabulated quadrupole moment Q (Stone, IAEA, INDC(NDS)-0833, 2021). A site's number counts its element's sites in the structure's order.", "Spin–orbit coupling is left out, which can move the gradients at and beside Pt. In our tests it moved some heavy elements' by next to nothing, and Bi's in Bi₂Se₃ by over half.", "The gradients are those of the magnetic state, whose order, uneven filling of the orbitals or slight distortion can give a site a gradient or an asymmetry that the structure's symmetry forbids. Where it makes a site's atoms differ, the largest is given. An NQR line leaves out the hyperfine field of that order, which would split it.", "The remaining notes are on the crystal's structure and ground state.", "r²SCAN can give a metal moments that are too large, or that the real one lacks, and can choose the wrong order."], "caution": "Some of these results are doubtful; see the notes after them.", "structure": {"cell": {"a": 13.622, "b": 5.615, "c": 4.771, "beta": 91.41}, "sites": [["Ti", "4g", 0, 0.2508, 0], ["Ti", "8j", 0.1673, 0.2504, 0.6628], ["Pt", "2c", 0, 0, 0.5], ["Pt", "4i", 0.1656, 0, 0.1651], ["Pt", "4i", 0.3371, 0, 0.8358], ["Cu", "2d", 0, 0.5, 0.5]], "relaxed_in": "r²SCAN", "starting_structure": "a calculated one from the Alexandria database"}, "values": {"sites": {"Ti1": {"Vzz_1e21_V_per_m2": 1.58, "asymmetry": 0.45, "isotope": "49Ti", "quadrupole_coupling_size_MHz": 9.43, "highest_NQR_line_MHz": 1.98}, "Ti2": {"Vzz_1e21_V_per_m2": 1.12, "asymmetry": 0.11, "isotope": "49Ti", "quadrupole_coupling_size_MHz": 6.67, "highest_NQR_line_MHz": 1.43}, "Pt1": {"Vzz_1e21_V_per_m2": -10.1, "asymmetry": 0.74, "Vzz_axis": "at 45° to its shortest bond (to Ti)"}, "Pt2": {"Vzz_1e21_V_per_m2": -8.0, "asymmetry": 0.3, "Vzz_axis": "at 44° to its shortest bond (to Ti)"}, "Pt3": {"Vzz_1e21_V_per_m2": -10.4, "asymmetry": 0.3, "Vzz_axis": "at 45° to its shortest bond (to Ti)"}, "Cu": {"Vzz_1e21_V_per_m2": 0.49, "asymmetry": 0.45, "isotope": "63Cu", "quadrupole_coupling_size_MHz": 2.62, "highest_NQR_line_MHz": 1.35}}}, "ground_state": {"method": "r²SCAN", "program": "dft", "energy_above_hull_meV_per_atom": 37, "magnetic_order": "antiferromagnetic"}, "notes_on_the_results": {"notes": ["By Löwdin's projections in the DFT code, Pt1's d orbitals hold 8.95 electrons, and dxy + dx²−y² − (dxz + dyz)/2 − dz² is +0.02, with z along the axis of Vzz; Pt2's d orbitals hold 8.91 electrons, and dxy + dx²−y² − (dxz + dyz)/2 − dz² is −0.01, with z along the axis of Vzz; Pt3's d orbitals hold 8.91 electrons, and dxy + dx²−y² − (dxz + dyz)/2 − dz² is +0.01, with z along the axis of Vzz. These counts move charge from anions to cations, so they compare only between sites with like neighbours, and to about 0.03 electron. A positive imbalance makes Vzz more positive, but uneven p orbitals, which aren't counted, often outweigh it.", "The gradient at Pt1, Pt2 and Pt3 is what is left of large parts that cancel.", "At Ti1, Ti2 and Cu, a coarser mesh of k-points may change the gradient by up to a quarter, or by 0.04 × 10²¹ V/m² where it is small.", "We haven't compared a gradient at Pt1, Pt2 and Pt3 with measurement, so the known error doesn't cover it."]}, "run_times": {"this_property": ["r²SCAN single point with electric field gradients (24 atoms, 540 k-points, spin-polarised): 5.3 min on 16 vCPUs (Intel Xeon).", "r²SCAN single point with electric field gradients on a coarser k-mesh as a check (24 atoms, 270 k-points, spin-polarised): 5.0 min on 16 vCPUs (Intel Xeon).", "r²SCAN single point (24 atoms, 288 k-points, spin-polarised): 2.5 min on 16 vCPUs (AMD EPYC).", "Together these used 3.4 vCPU-hours."]}}